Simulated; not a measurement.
{"property": "binding energies and charge levels of a defect pair", "host": "diamond", "formula": "C", "space_group": "Fd-3m", "defect": "Mg on a site of C next to P on a site of C", "symbol": "Mg_C–P_C", "method": "The defects' values and the gaps are calculated by DFT, and not measured. The main ones are the hybrid HSE06's, with r²SCAN's beside them where those were obtained. The program is the DFT code, a plane-wave PAW code, at 420 eV, with one mean-value k-point in each supercell. In every functional the cell is held at r²SCAN's lattice, and the host's sites and the distances between them are r²SCAN's. At each charge r²SCAN relaxed many starts in the small cell (sites, bonds made or broken, spins and random moves), and the best of those in the main cell. HSE06 then relaxed the best few at the charges that might be stable, with further starts where a carrier might settle on one atom. In the main cell the lowest states' energies add r²SCAN's change from that k-point to a 2×2×2 mesh. Charged cells have Kumagai and Oba's correction (Phys. Rev. B 89, 195205), by our own code, with the static permittivity. Band edges are the perfect crystal's in the same functional, a hybrid's from a coarse mesh plus r²SCAN's change to a fine one, and they aren't shifted to the measured gap. As a check of the size, r²SCAN's lowest structures were relaxed again in the large cell. There is no spin–orbit coupling, dispersion term or vibrational energy. Each run's spin is collinear and fixed. Open shells with no net spin were tried only on dangling bonds in a covalent crystal, or where some moments had turned over by themselves. Holes on separate anions were mostly tried only with parallel spins, so their net spin is undecided.", "known_error": "Against 60 measured levels of pairs, most of them in Si and none a deep one in an oxide, this method's HSE06 missed by 0.09 eV on average and by at most 0.42, so close levels or spins may be in the wrong order, and 14 of the 60 came out metastable or at or beyond a band's edge. Against 18 measured binding energies HSE06 missed by 0.21 eV on average and by at most 0.74, nearly always binding too strongly. Other functionals' values weren't checked against measurements. Levels in wide-gap oxides and nitrides are probably less sure, since they move with the share of exact exchange. The large cell moved about 95% of r²SCAN's levels and bindings by 0.09 eV or less, though it tends to move a layered host's further. Searching 61 defects again, with three times the random moves, found a lower state in HSE06 for 5 of them, by 0.2 to 0.5 eV, and at 7 of 183 stable charges.", "definitions": "The two parts are nearest neighbours of their kinds of site, and an interstitial lies beside its partner or on an atom beside it. A binding energy is the separate parts' energy less the pair's, so it's positive where they attract. At a fixed charge the parts share it in the cheapest way that their counted states allow, which may leave a hole (h⁺) or an electron (e⁻) to the crystal. At a given Fermi level each has its own stable charge, and electrons come and go at that level. A neutral defect is the lowest of its neutral state and its charged ones with their carriers given to the crystal, at the band's edge or self-trapped. Each charge has the lowest sites, shape and spin that were found for it, so a level may join states on unlike sites. Levels are thermodynamic. Stable charges, structures and unlabelled values are HSE06's. A level at or just beyond an edge is of a localised state, and may lie inside the real gap, above all where HSE06's is too narrow. Another functional's values are for the same charges, from its own valence band, and may lie outside its own gap. They're left out where no such state was obtained in it, or its lowest isn't counted. A state isn't counted if a carrier has over 30% of its weight spread on the far half of the atoms, so shallow, hydrogen-like levels are missing, and such a donor or acceptor shows as charged across the gap. Nor is one in which the host breaks down at an extreme charge, by joining its anions with more holes than the parts bring or by further atoms leaving their sites, though most that have a milder charge's shape do count, as do most pairs with v_O at +2. Such states weren't searched in full. A state's energy is its cell's less the perfect cell's, with its electrons exchanged at the valence band's top and no reservoir for its atoms. Its nearest atoms are in Å from its middle. An atom's moment is the spin in its share of the cell, which can be a neighbour's dangling bond's. A small v is a vacancy.", "notes_with_values_in_HSE06_unless_they_name_another_method": [], "band_gap_eV": {"HSE06": 5.3, "r2SCAN": 4.36}, "binding_energies": {"at_fixed_charge": [{"reaction": "Mg_C(0) + P_C(+1) → Mg_C–P_C(+1)", "binding_eV": {"HSE06": 1.59, "r2SCAN": 1.55, "r2SCAN_in_the_large_cell": 1.56}}, {"reaction": "Mg_C(-1) + P_C(+1) → Mg_C–P_C(0)", "binding_eV": {"HSE06": 1.5, "r2SCAN": 1.51, "r2SCAN_in_the_large_cell": 1.55}}, {"reaction": "Mg_C(-2) + P_C(+1) → Mg_C–P_C(-1)", "binding_eV": {"HSE06": 1.42, "r2SCAN": 1.4, "r2SCAN_in_the_large_cell": 1.45}}], "by_fermi_level_in_HSE06": [{"fermi_level": "the valence band's top", "reaction": "Mg_C(+1) + P_C(+1) + e⁻ → Mg_C–P_C(+1)", "binding_eV": {"HSE06": 0.27}}, {"fermi_level": "mid-gap", "reaction": "Mg_C(-1) + P_C(+1) → Mg_C–P_C(0)", "binding_eV": {"HSE06": 1.5}}, {"fermi_level": "the conduction band's bottom", "reaction": "Mg_C(-2) + P_C(0) → Mg_C–P_C(-1) + e⁻", "binding_eV": {"HSE06": 0.93}}], "between_neutral_defects_in_HSE06": {"binding_eV": {"HSE06": 4.21}, "with_their_carriers_in_the_crystal": []}, "further_apart_in_r2SCAN": {"charge": -1, "about": "Some pairings beyond nearest neighbours, on the nearest pair's kinds of site, each relaxed once at its spin, with no search. A negative energy means that it's bound more strongly.", "pairings": [{"sites_apart_Å": 2.52, "energy_above_the_nearest_pair_eV": {"r2SCAN": -0.98}}, {"sites_apart_Å": 2.95, "energy_above_the_nearest_pair_eV": {"r2SCAN": -0.39}}, {"sites_apart_Å": 3.56, "energy_above_the_nearest_pair_eV": {"r2SCAN": -0.02}}]}}, "stable_charges_in_HSE06": [1, 0, -1], "charge_transition_levels": [{"transition": "(+1/0)", "above_valence_band_eV": {"HSE06": 2.19, "r2SCAN": 1.72, "r2SCAN_in_the_large_cell": 1.71}, "below_conduction_band_in_HSE06_eV": 3.11}, {"transition": "(0/-1)", "above_valence_band_eV": {"HSE06": 3.0, "r2SCAN": 2.61, "r2SCAN_in_the_large_cell": 2.6}, "below_conduction_band_in_HSE06_eV": 2.31}], "parts_alone": {"Mg_C": {"stable_charges_in_HSE06": [1, 0, -1, -2], "charge_transition_levels": [{"transition": "(+1/0)", "above_valence_band_eV": {"HSE06": 1.32, "r2SCAN": 0.88, "r2SCAN_in_the_large_cell": 0.88}, "below_conduction_band_in_HSE06_eV": 3.99}, {"transition": "(0/-1)", "above_valence_band_eV": {"HSE06": 2.1, "r2SCAN": 1.68, "r2SCAN_in_the_large_cell": 1.69}, "below_conduction_band_in_HSE06_eV": 3.2}, {"transition": "(-1/-2)", "above_valence_band_eV": {"HSE06": 2.92, "r2SCAN": 2.5, "r2SCAN_in_the_large_cell": 2.5}, "below_conduction_band_in_HSE06_eV": 2.38}]}, "P_C": {"stable_charges_in_HSE06": [1, 0], "charge_transition_levels": [{"transition": "(+1/0)", "above_valence_band_eV": {"HSE06": 4.82, "r2SCAN": 4.09, "r2SCAN_in_the_large_cell": 4.04}, "below_conduction_band_in_HSE06_eV": 0.49}]}}, "states": [{"method": "HSE06, with r²SCAN's change to the finer mesh in its energy", "charge": 3, "stable_for_fermi_levels_eV": null, "net_spin_μB": 0, "structure": "One P lies on a 4-fold site of C, with 3 C at 1.76 to 1.77 Å and 1 Mg at 2.24 Å. One Mg lies 0.99 Å from a 4-fold site of C, with 9 C at 1.83 to 2.18 Å and 1 P at 2.24 Å. Those two atoms are 2.24 Å apart.", "energy_eV": {"HSE06": -2164.029}, "of_which_Kumagai_Oba_correction_eV": 2.762}, {"method": "HSE06, with r²SCAN's change to the finer mesh in its energy", "charge": 2, "stable_for_fermi_levels_eV": null, "net_spin_μB": 1, "structure": "One Mg lies 0.99 Å from a 4-fold site of C, with 9 C at 1.83 to 2.17 Å and 1 P at 2.25 Å. One P lies on a 4-fold site of C, with 3 C at 1.75 to 1.77 Å and 1 Mg at 2.25 Å. Those two atoms are 2.25 Å apart. Its largest moments, in μB, are 0.33 on C, 0.33 on C and -0.14 on C.", "energy_eV": {"HSE06": -2165.294}, "of_which_Kumagai_Oba_correction_eV": 1.425}, {"method": "HSE06, with r²SCAN's change to the finer mesh in its energy", "charge": 1, "stable_for_fermi_levels_eV": [0.0, 2.19], "net_spin_μB": 0, "structure": "One Mg lies between the sites, with 9 C at 1.83 to 2.13 Å and 1 P at 2.19 Å. One P lies 0.41 Å from a 4-fold site of C, with 6 C at 1.79 to 2.30 Å and 1 Mg at 2.19 Å. A 4-fold site of C is empty, 1.06 Å from the Mg and 1.13 Å from the P. Those two atoms are 2.19 Å apart.", "energy_eV": {"HSE06": -2165.96}, "of_which_Kumagai_Oba_correction_eV": 0.438, "nearest_atoms": ["Mg -0.62 -0.62 -0.62", "P 0.64 0.64 0.64", "C -0.94 -0.94 1.15", "C -0.94 1.15 -0.94", "C 1.15 -0.94 -0.94", "C 1.79 -0.13 1.79", "C 1.79 1.79 -0.13", "C -0.12 1.79 1.79", "C -1.84 0.07 -1.84", "C -1.84 -1.84 0.07", "C 0.07 -1.85 -1.84", "C -0.89 -0.89 -2.72", "C -2.72 -0.89 -0.89", "C -0.89 -2.72 -0.89"]}, {"method": "HSE06, with r²SCAN's change to the finer mesh in its energy", "charge": 0, "stable_for_fermi_levels_eV": [2.19, 3.0], "net_spin_μB": 1, "structure": "One Mg lies 0.90 Å from a 4-fold site of C, with 9 C at 1.81 to 2.23 Å and 1 P at 2.19 Å. One P lies on a 4-fold site of C, with 3 C at 1.75 Å and 1 Mg at 2.19 Å. Those two atoms are 2.19 Å apart. Its largest moments, in μB, are 0.27 on P, 0.14 on C, 0.14 on C and 0.13 on C.", "energy_eV": {"HSE06": -2163.768}, "of_which_Kumagai_Oba_correction_eV": 0, "nearest_atoms": ["Mg -0.63 -0.63 -0.63", "P 0.63 0.63 0.63", "C 1.72 1.72 -0.21", "C 1.72 -0.21 1.72", "C -0.21 1.72 1.72", "C -1.12 -1.12 1.04", "C -1.12 1.04 -1.12", "C 1.04 -1.12 -1.12", "C -1.94 -0.03 -1.94", "C -1.94 -1.94 -0.03", "C -0.03 -1.94 -1.94"]}, {"method": "HSE06, with r²SCAN's change to the finer mesh in its energy", "charge": -1, "stable_for_fermi_levels_eV": [3.0, 5.3], "net_spin_μB": 0, "structure": "One Mg lies 0.74 Å from a 4-fold site of C, with 9 C at 1.80 to 2.34 Å and 1 P at 2.14 Å. One P lies on a 4-fold site of C, with 3 C at 1.73 Å and 1 Mg at 2.14 Å. Those two atoms are 2.14 Å apart.", "energy_eV": {"HSE06": -2160.772}, "of_which_Kumagai_Oba_correction_eV": 0.172, "nearest_atoms": ["Mg 0.62 -0.62 0.62", "P -0.62 0.62 -0.62", "C -1.67 -0.27 -1.67", "C 0.27 1.67 -1.67", "C -1.67 1.67 0.26", "C -0.95 -1.25 1.25", "C 1.25 0.95 1.25", "C 1.25 -1.25 -0.95", "C 0.11 -2.02 2.02", "C 2.02 -0.11 2.02", "C 2.02 -2.02 0.11"]}, {"method": "HSE06, with r²SCAN's change to the finer mesh in its energy", "charge": -2, "stable_for_fermi_levels_eV": null, "net_spin_μB": 1, "structure": "One P lies on a 4-fold site of C, with 3 C at 1.74 to 1.75 Å and 1 Mg at 2.21 Å. One Mg lies 0.90 Å from a 4-fold site of C, with 9 C at 1.80 to 2.29 Å and 1 P at 2.21 Å. Those two atoms are 2.21 Å apart. Of the host's other atoms, these have drawn apart: C–C from 1.54 to 2.04 Å. Its largest moments, in μB, are 0.34 on C and 0.27 on C.", "energy_eV": {"HSE06": -2154.227}, "of_which_Kumagai_Oba_correction_eV": 0.899}], "search": {"charges_tried": [-3, -2, -1, 0, 1, 2, 3], "r2SCAN_relaxations_in_the_small_cell": 308, "r2SCAN_relaxations_in_the_main_cell": 21, "HSE06_relaxations": 9}, "host_crystal": {"lattice": "relaxed in r²SCAN", "primitive_cell_Å": ["0.0000 1.7800 -1.7800", "-1.7800 -1.7800 0.0000", "0.0000 1.7800 1.7800"], "atoms_Å": ["C -1.3350 0.4450 -1.3350", "C -0.4450 1.3350 1.3350"], "static_permittivity_in_r2SCAN_xx_yy_zz": [5.8, 5.8, 5.8], "supercells": {"small": {"atoms": 96, "nearest_image_Å": 8.7}, "main": {"atoms": 216, "nearest_image_Å": 10.7, "matrix": [[-3, 0, 3], [-3, 0, -3], [-3, -6, -3]], "k_point": [0.23, -0.23, -0.25]}, "large": {"atoms": 512, "nearest_image_Å": 14.2}}}, "run_times": ["search of many r²SCAN relaxations, four at a time, in the small cell, 11 runs (96 atoms): 307 to 909 s each on 16 vCPUs (AMD EPYC, Intel Xeon).", "r²SCAN relaxation, in the main cell, 25 runs: 29 to 213 s each on 8 vCPUs (AMD EPYC, Intel Xeon).", "HSE06 band edges, in the primitive cell (2 atoms): 8 s on 32 vCPUs (AMD EPYC).", "r²SCAN band edges, in the primitive cell, 2 runs (2 atoms): 6 to 27 s each on 32 vCPUs (AMD EPYC).", "HSE06 relaxation, in the main cell, 10 runs: 4 to 13 s each on one H100.", "r²SCAN single point, in the main cell on 2×2×2 k-points, 22 runs: 29 to 132 s each on 16 vCPUs (AMD EPYC, Intel Xeon).", "r²SCAN single point, in the main cell, 7 runs: 23 to 88 s each on 8 vCPUs (AMD EPYC, Intel Xeon).", "r²SCAN relaxation, in the large cell: 44 s on 32 vCPUs (AMD EPYC).", "r²SCAN relaxation, in the large cell, 3 runs: 6 to 9 s each on one H100."]}